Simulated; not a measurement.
{"material": "amorphous Si₉₀Li₁₀ oxide", "nominal_atomic_percent": {"Li": 3.51, "O": 64.91, "Si": 31.58}, "how_its_cells_were_made": "The learned potential PET-MAD-S 1.6 cooled 6 melts of about 101 atoms (starting temperature 4400 to 4500 K) at 120 K/ps, with its pressure corrected to DFT's, to 45% of their starting temperature, and then to 300 K in a few ps. VASP, in r²SCAN+rVV10 without spin, then relaxed each glass's atoms and volume at 0 K. Springs kept the hot anions from pairing. So fast a quench leaves more disorder than a real glass has, and the composition may really crystallise or unmix.", "cell": "Number 5 of 6. One cell's values scatter about the glass's.", "atoms_in_the_cell": {"Li": 4, "O": 66, "Si": 32}, "structure": {"method": "A learned potential's quench, last relaxed in r²SCAN+rVV10 by our DFT code.", "cubic_cell_side_angstrom": 11.301, "positions_angstrom": {"Li": [[0.5, 10.44, 6.96], [3.06, 0.49, 7.68], [8.32, 5.78, 1.98], [2.1, 5.33, 10.74]], "O": [[9.92, 9.69, 6.37], [4.45, 6.44, 8.35], [3.94, 10.17, 4.62], [4.95, 8.9, 0.58], [7.05, 0.61, 10.59], [3.18, 2.47, 7.71], [7.28, 2.22, 8.43], [7.88, 10.15, 8.06], [5.11, 2.23, 10.1], [8.26, 2.29, 0.92], [5.14, 1.79, 6.17], [3.41, 3.37, 3.32], [4.32, 10.9, 2.15], [3.64, 2.17, 1.01], [3.18, 4.41, 9.35], [8.74, 7.64, 7.51], [9.65, 2.25, 7.24], [8.67, 10.72, 4.23], [7.15, 4.46, 1.1], [2.2, 8.36, 4.83], [1.05, 7.28, 3.0], [10.13, 0.51, 2.44], [7.96, 8.42, 5.19], [5.71, 8.75, 8.39], [7.77, 3.58, 6.04], [10.13, 9.43, 9.03], [5.85, 8.97, 3.06], [4.46, 4.62, 1.29], [5.59, 0.16, 8.61], [10.96, 0.49, 8.63], [2.47, 9.47, 0.81], [10.26, 8.61, 3.93], [4.04, 11.24, 10.9], [8.56, 5.9, 5.4], [10.1, 2.73, 9.79], [5.86, 2.7, 2.41], [7.98, 4.34, 3.34], [6.01, 6.72, 1.42], [6.01, 0.24, 4.07], [0.48, 2.19, 3.43], [9.49, 0.12, 10.88], [0.58, 10.45, 10.67], [10.28, 4.62, 0.4], [2.51, 1.74, 9.94], [11.21, 9.18, 1.55], [8.08, 1.93, 3.36], [10.1, 6.76, 1.95], [5.32, 3.98, 7.91], [0.82, 2.78, 8.04], [1.11, 6.19, 0.6], [1.11, 3.79, 10.27], [4.1, 8.22, 6.45], [10.13, 3.85, 4.8], [5.58, 5.27, 10.35], [3.96, 4.12, 5.75], [2.35, 10.29, 6.74], [3.69, 7.7, 2.57], [6.37, 6.86, 6.62], [3.02, 5.89, 4.16], [0.2, 4.67, 2.68], [5.87, 10.46, 6.36], [1.43, 4.01, 4.96], [7.83, 11.14, 1.68], [7.61, 1.01, 6.12], [1.24, 0.19, 1.77], [0.01, 2.25, 0.8]], "Si": [[6.31, 1.38, 9.41], [2.14, 3.08, 9.04], [3.81, 1.54, 10.85], [7.9, 7.13, 6.19], [2.95, 4.34, 4.53], [10.55, 10.78, 9.86], [6.27, 10.17, 7.89], [4.42, 3.08, 6.88], [8.06, 2.3, 6.99], [10.72, 2.12, 8.43], [5.82, 5.25, 0.67], [10.97, 7.99, 2.61], [6.13, 0.6, 5.64], [8.61, 0.46, 2.99], [8.6, 4.36, 4.86], [9.22, 9.38, 4.87], [2.52, 7.32, 3.63], [1.03, 10.14, 0.9], [11.01, 3.37, 10.98], [5.14, 7.55, 7.44], [0.2, 3.69, 3.95], [0.15, 1.34, 2.11], [7.47, 3.09, 2.22], [11.21, 5.59, 1.36], [3.94, 10.15, 0.77], [4.37, 3.18, 2.04], [4.68, 4.98, 9.02], [8.21, 0.75, 0.38], [5.05, 10.36, 3.49], [3.13, 9.33, 5.74], [9.15, 9.19, 7.77], [5.14, 8.01, 1.93]]}}, "density": {"method": "The volume that VASP's r²SCAN+rVV10 gave after the learned potential's quench.", "known_error": "It was 4% from the measured density (root mean square) in 45 oxide glasses and dense films.", "g_per_cm3": 2.28}, "thermal_conductivity": {"method": "Calculated by the harmonic theory of Allen and Feldman, in r²SCAN+rVV10 without spin, by our plane-wave PAW DFT code. That relaxed the cell's atoms again at its volume, to 0.003 eV/Å, and found its force constants by perturbation theory, at 500 eV and Γ. They were interpolated to 4×4×4 wavevectors, with the long-ranged forces of the Born charges. A mode's diffusivity sums its couplings to the others by the heat flux, and we gave that sum's delta function a Gaussian's standard deviation of 1.5 meV, which is four spacings of the lower half of the modes. The modes have Bose–Einstein statistics, and the structure is frozen at every temperature. Anharmonicity, the long free paths of sound waves, any electrons' heat and a film's interfaces are left out.", "known_error": "It usually reads low, and it failed its check on films. For about 55 bulk oxide glasses at room temperature, it gave a median 0.8 of the measured value, and 0.65 to 1.1 for eight in ten. About a quarter of those were measured as diffusivities, which we multiplied by our own heat capacities. For 19 oxide and nitride films the median was 0.8 too, but that range was 0.5 to 1.6, and it predicted the changes between one laboratory's films no better than assuming none. In–Zn and In–Ga–Zn oxides read 0.45 to 0.75, and no oxide of Hf or Zr could be checked. Other temperatures are nearly unchecked, and the cold values can be much lower still, as Si₃N₄'s was at 100 K.", "at_300_k_w_per_m_k": 0.942, "along_x_y_and_z_at_300_k_w_per_m_k": [0.808, 0.991, 1.03], "by_temperature_w_per_m_k": {"100 K": 0.45, "150 K": 0.638, "200 K": 0.771, "250 K": 0.869, "300 K": 0.942, "400 K": 1.04, "500 K": 1.11, "600 K": 1.15}}, "dielectric_response": {"method": "Perturbation theory in r²SCAN+rVV10 by our DFT code, on a shifted 2×2×2 mesh, with the ions' part from the harmonic modes at Γ. One soft mode can dominate that part in a cell.", "known_error": "These weren't themselves checked against measurements. In 356 oxide cells both constants were a median 2% above those of a method in VASP, whose static constant erred by about 25% against measured oxides. That one was 1.6 to 1.8 times too high for five of nine films with much La or Zr, and only 0.4 to 0.6 of the four highest measured constants, those of Nb₂O₅, SrTa₂O₆, LaLuO₃ and a bismuth borate.", "electronic_dielectric_constant": 2.2, "static_dielectric_constant": 4.6, "mean_born_charges_e": {"Li": 1.07, "O": -1.62, "Si": 3.21}}, "run_times": ["r²SCAN+rVV10 relaxation, perturbation theory with a field and Allen–Feldman sums in our DFT code (102 atoms): 464 s on 16 vCPUs (AMD EPYC)."]}